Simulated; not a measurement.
{"formula": "Nb2Co3Si", "space_group": "P6_3/mmc", "property": "electric field gradients and quadrupole couplings", "method": {"name": "r²SCAN", "program": "dft", "known_error": "In our tests on 74 crystals, none a known magnet or with a U, 83 quadrupole couplings lay typically 10% from the measured ones, but small ones can be far off, and in four salts with nearly degenerate d orbitals Fe's Mössbauer splittings were mostly 1.6 to 3 times too large."}, "notes": ["The gradients are for atoms at rest. Vzz is the tensor's principal value of largest size. A coupling is the size of eQVzz/h, for the isotope's tabulated quadrupole moment Q (Stone, IAEA, INDC(NDS)-0833, 2021).", "The remaining notes are on the crystal's structure and ground state.", "r²SCAN puts the magnetic metals Cr, Fe and Co too low in energy beside many of their compounds, so one that has been made can seem unstable, most of all where that element is among its competing phases."], "caution": "Some of these results are doubtful; see the notes after them.", "structure": {"cell": {"a": 4.823, "c": 7.507}, "sites": [["Nb", "4f", "1/3", "2/3", 0.0602], ["Co", "6h", 0.8305, 0.661, 0.25], ["Si", "2a", 0, 0, 0]], "relaxed_in": "r²SCAN", "starting_structure": "a calculated one from the Materials Project"}, "values": {"sites": {"Nb": {"Vzz_1e21_V_per_m2": 0.31, "asymmetry": 0.14, "Vzz_axis": "along c (towards a neighbouring Nb)", "isotope": "93Nb", "quadrupole_coupling_size_MHz": 2.42, "highest_NQR_line_MHz": 0.402}, "Co": {"Vzz_1e21_V_per_m2": 1.57, "asymmetry": 0.82, "isotope": "59Co", "quadrupole_coupling_size_MHz": 15.9, "highest_NQR_line_MHz": 3.17}, "Si": {"Vzz_1e21_V_per_m2": -1.75, "asymmetry": 0.0}}}, "ground_state": {"method": "r²SCAN", "program": "dft", "energy_above_hull_meV_per_atom": 32, "magnetic_order": "antiferromagnetic", "kind_of_order_is_decided_in_this_method": false}, "notes_on_the_results": {"notes": ["By Löwdin's projections, Nb's d orbitals hold 4.37 electrons, and dxy + dx²−y² − (dxz + dyz)/2 − dz² is −0.01, with z along the axis of Vzz. These counts move charge from anions to cations, so they compare only between sites with like neighbours, and to about 0.03 electron. A positive imbalance makes Vzz more positive, but uneven p orbitals, which aren't counted, often outweigh it.", "At Co and Si, a coarser mesh of k-points may change the gradient by up to a quarter, or by 0.04 × 10²¹ V/m² where it is small.", "The gradients are those of the magnetic state, whose order, uneven filling of the orbitals or slight distortion can give a site a gradient or an asymmetry that the structure's symmetry forbids. Where it makes a site's atoms differ, the largest is given. Vzz runs from +1.47 to +1.57 at Co. An NQR line leaves out the hyperfine field of that order, which would split it.", "Where the asymmetry is near 1, Vzz's sign and axis say little.", "The remaining notes are on the crystal's structure and ground state.", "The magnetic order is undecided, since the lowest states are too close to rank with confidence. DFT often gives a metal weak moments that the real one lacks, so this one's may not be real."]}, "run_times": {"this_property": ["r²SCAN single point with electric field gradients, 2 runs (24 atoms, spin-polarised): 70 s (300 k-points) and 2.2 min (616 k-points) on 16 vCPUs (AMD EPYC).", "r²SCAN single point (24 atoms, 350 k-points, spin-polarised): 96 s on 16 vCPUs (AMD EPYC).", "Together these used 79 vCPU-minutes."]}}